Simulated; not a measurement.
{"formula": "Ba(XeF2)5(AsF6)2", "space_group": "Fmmm", "property": "large polarons", "method": {"name": "r²SCAN, by Fröhlich's model and Feynman's solution of it, from the band masses, the Born charges and the vibrations at Γ", "program": "dft", "known_error": "In our tests on six simple semiconductors and halides, the electrons' coupling lay within 20% of the value that follows from measurements in five (listed by Devreese, arXiv:cond-mat/0004497) and was half of it in CuCl (whose measured phonon we took from memory), and holes, edges of d or f bands and compounds of Pb, Bi or Po weren't tested."}, "notes": ["Spin–orbit coupling is left out. Where an edge is made of the levels of As or Xe, other than s levels, it can change that carrier's mass severalfold, and the other values change with the mass.", "Masses are in electron masses, at the polar phonons' energy from each band edge, and α is the Fröhlich coupling. The model leaves out short-range forces, which can trap a carrier whatever its α.", "Here k is in the reciprocal vectors of the cell that is given.", "The remaining notes are on the crystal's structure and ground state.", "The gap of a halide in r²SCAN is typically 25 to 35% too narrow, by our tests."], "caution": "Some of these results are doubtful; see the notes after them.", "structure": {"cell": {"a": 11.845, "b": 13.784, "c": 13.551}, "sites": [["Ba", "4a", 0, 0, 0], ["As", "8d", 0.25, 0, 0.25], ["Xe", "4b", 0, 0, 0.5], ["Xe", "8c", 0, 0.25, 0.25], ["Xe", "8e", 0.25, 0.25, 0], ["F", "8h", 0, 0.3543, 0], ["F", "16m", 0, 0.1772, 0.1209], ["F", "16n", 0.1295, 0, 0.1749], ["F", "16o", 0.189, 0.1139, 0], ["F", "32p", 0.1889, 0.0892, 0.3228]], "relaxed_in": "r²SCAN", "starting_structure": "a measured one from the Crystallography Open Database"}, "values": {"electron_frohlich_coupling": 8.2, "electron_polaron_binding_meV": null, "electron_polaron_mass_m_e": null, "hole_frohlich_coupling": 13.3, "hole_polaron_binding_meV": null, "hole_polaron_mass_m_e": null, "mean_longitudinal_polar_phonon_meV": 24}, "ground_state": {"method": "r²SCAN", "program": "dft", "energy_above_hull_meV_per_atom": 0, "magnetic_order": "none"}, "notes_on_the_results": {"notes": ["ε∞ is 2.27 and ε₀ is 5.68, and 1/ε∞ − 1/ε₀, as a mean over directions, is 0.264. The longitudinal polar modes that screen most lie between 7 and 88 meV. One mean stands for them only roughly.", "Electrons, at the zone-boundary point k = (0, 1, 0): the conductivity mass is 1.3, and α uses ⟨√m⟩² = 1.4. Summed over the polar modes, α is 8.20, and with a mean phonon of 24 meV the length √(ħ/2mω) is 10.7 Å. The polaron is bound by 242 meV, and its mass is 58. The polaron's binding and mass count as no value, since so strongly coupled a carrier may well trap itself and hop, which a large polaron's model doesn't describe.", "Holes, at Γ: the conductivity mass is 2.9, and α uses ⟨√m⟩² = 3.7. Summed over the polar modes, α is 13.26, and with a mean phonon of 24 meV the length √(ħ/2mω) is 6.6 Å. The polaron is bound by 522 meV, and its mass is 3500. With the band's anisotropy, the coupling is taken to add to the polaron's mass as α = 16.42 would in a round band. By direction and band, the masses run from about 2.0 to 27 or more, so one mass stands for them only roughly. The polaron's binding and mass count as no value, since so strongly coupled a carrier may well trap itself and hop, which a large polaron's model doesn't describe.", "The lowest vibration at Γ, at 9 cm⁻¹, is too near zero to tell whether the crystal would distort."]}, "run_times": {"this_property": ["r²SCAN DFPT Γ-point phonons, permittivity and Born charges with their ground state (30 atoms, 16 k-points, further k-points of its own for the field's response): 99 s on 16 vCPUs (Intel Xeon).", "r²SCAN single point with band energies, 2 runs (30 atoms, 16 k-points, bands at 56 k-points): 18 to 20 s each on 16 vCPUs.", "Together these used 37 vCPU-minutes."]}}